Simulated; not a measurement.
{"formula": "Zr3Zn2Al4", "space_group": "C2/m", "property": "plasma frequency and Fermi velocity", "method": {"name": "r²SCAN", "program": "The DFT code and BoltzTraP2 26.3.1", "known_error": "In our tests on 28 metals, its plasma frequencies missed the measured ones by 13% in the median and were mostly too high, most of all in the magnets Fe and FeSn, at 1.7 and 2.6 times the measured."}, "notes": ["BoltzTraP2 interpolated the bands from 2664 irreducible k-points. The sums over the Fermi surface are at 300 K, without spin–orbit coupling. The plasma frequency is Drude's, unscreened. All electrons are taken to have one mean free path λ, which isn't calculated. Correlations that make electrons heavier are left out."], "structure": {"cell": {"a": 9.91, "b": 4.349, "c": 8.187, "beta": 116.18}, "sites": [["Zr", "2a", 0, 0, 0], ["Zr", "4i", 0.3357, 0, 0.3325], ["Zn", "4i", 0.385, 0, 0.7174], ["Al", "4i", 0.0585, 0, 0.388], ["Al", "4i", 0.2781, 0, 0.9402]], "relaxed_in": "r²SCAN", "starting_structure": "a calculated one from the Alexandria database"}, "values": {"plasma_frequency_eV": 3.65, "rms_fermi_velocity_1e5_m_per_s": 5.61, "resistivity_times_mean_free_path_1e-16_ohm_m2": 22.0, "lowest_plasma_frequency_eV": 2.39, "highest_plasma_frequency_eV": 5.29, "resistivity_times_mean_free_path_along_best_axis_1e-16_ohm_m2": 11.6, "resistivity_times_mean_free_path_along_worst_axis_1e-16_ohm_m2": 41.4}, "ground_state": {"method": "r²SCAN", "program": "dft", "energy_above_hull_meV_per_atom": 40, "magnetic_order": "none"}, "notes_on_the_results": {"notes": ["The plasma frequency is 5.29 eV along [101], 2.49 along b and 2.39 at 13° from [10−1], with a root mean square of 3.65. On their own k-mesh, these sums have 0.29 states per eV and atom at the Fermi level.", "The resistivity times λ is 11.6 × 10⁻¹⁶ Ω m² along [101], 38.0 along b and 41.4 at 12° from [10−1], with a harmonic mean of 22.0."]}, "run_times": {"this_property": ["r²SCAN single point with band energies, 7 runs (9 atoms, 288 k-points): from 8 s (bands at 414 k-points) to 29 s (bands at 988 k-points) on 16 vCPUs (AMD EPYC), summing to 1.8 min.", "BoltzTraP2, band interpolation and Boltzmann transport, 4 runs (9 atoms, 4 bands): from 3 s (134 irreducible k-points) to 30 s (2,664 irreducible k-points) on 4 vCPUs (AMD EPYC), summing to 43 s.", "Together these used 31 vCPU-minutes."]}}